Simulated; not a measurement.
{"formula": "Co13Ga3", "space_group": "Amm2", "property": "orbital make-up of the electronic states", "method": {"name": "r²SCAN, with Löwdin's projections of the states", "program": "our DFT code", "known_error": "In our tests on 61 crystals, our DFT code and VASP agreed within 0.05 eV on a centre and 1 point on a share nine times in ten, but another choice of orbitals often changes a share by 10 to 60% of itself, and typically moves a centre by 0.1 eV, or by 0.3 for an early metal's d and 0.7 for a metal's p."}, "notes": ["Our DFT code projects the states on free atoms' orbitals, made orthogonal by Löwdin's method, and our own script averages over energy, so counts and shares are approximate.", "A shell's centre is the mean energy of the middle 80% of its filled states, over all its element's atoms, and its marks are the means around their 10% and 90% points. Its count includes its share of the bonds, so a formally empty shell has one too.", "Energies are from the Fermi level, and states are counted down to −12 eV, or −17 for Ga 4s and Ga 4p. A shell may have gaps between its marks, so its centre is a mean and needn't be a level. Weight in a distant band can pull a mark far out, and the centre too.", "Densities of states are of both spins, and are converged to about 5%, except beside narrow peaks and in dips. Those at the Fermi level are averaged over about 0.1 eV, so beside a steep edge they take in its tail.", "The rest of the states lies in shells that aren't named, such as most elements' outer s, or in no orbital, as between the atoms. Most metals' empty p shells aren't projected on, so their neighbours' counts and shares take in part of that weight.", "The remaining notes are on the crystal's structure and ground state.", "r²SCAN puts the magnetic metals Cr, Fe and Co too low in energy beside many of their compounds, so one that has been made can seem unstable, most of all where that element is among its competing phases.", "r²SCAN can give a metal moments that are too large, or that the real one lacks, and can choose the wrong order."], "values": {"filled_shells": {"Co 3d": {"electrons_per_atom": 7.8, "centre_eV": -2.67, "lower_mark_eV": -4.7, "upper_mark_eV": -0.8}, "Ga 4s": {"electrons_per_atom": 1.2, "centre_eV": -7.88, "lower_mark_eV": -10.5, "upper_mark_eV": -3.0}, "Ga 4p": {"electrons_per_atom": 2.7, "centre_eV": -4.49, "lower_mark_eV": -7.9, "upper_mark_eV": -1.4}}, "states_at_the_fermi_level_per_eV_per_atom": 0.46, "mean_states_per_eV_per_atom_in_ranges_from_the_fermi_level": {"−1.5 to 0 eV": 1.04, "−0.3 to 0 eV": 0.71, "0 to 0.3 eV": 0.5, "0 to 1.5 eV": 0.93}, "shares_at_the_fermi_level_percent": {"Co 3d": 79, "Ga 4p": 9, "Ga 4s": 2, "the rest": 11}, "states_at_the_fermi_level_per_eV_per_atom_of_its_element": {"Co 3d": 0.45, "Ga 4s": 0.041, "Ga 4p": 0.22}}, "structure": {"cell": {"a": 7.211, "b": 6.969, "c": 7.226}, "sites": [["Co", "2a", 0, 0, 0], ["Co", "2a", 0, 0, 0.4825], ["Co", "2b", 0.5, 0, -0.0007], ["Co", "4c", 0.2445, 0, 0.2344], ["Co", "4d", 0, 0.2475, 0.2408], ["Co", "4e", 0.5, 0.2454, 0.7353], ["Co", "8f", 0.2462, 0.2485, 0.4912], ["Ga", "2b", 0.5, 0, 0.4721], ["Ga", "4c", 0.2451, 0, 0.7475]], "relaxed_in": "r²SCAN", "starting_structure": "a calculated one from the Alexandria database"}, "ground_state": {"method": "r²SCAN", "program": "our DFT code", "energy_above_hull_meV_per_atom": 49, "magnetic_order": "ferromagnetic"}, "notes_on_the_results": {"notes": ["Within 1.5 eV of the Fermi level the density of states, per eV and atom and averaged over about 0.1 eV, is highest (1.55) at the lower end of that range. Within 1.5 eV of the Fermi level it is lowest (0.43) at +0.10 eV."]}, "run_times": {"this_property": ["Our DFT code, r²SCAN single point with density of states (16 atoms, 245 k-points, 1,521-point k-mesh for the density of states, spin-polarised): 5.2 min on 16 vCPUs (AMD EPYC)."]}}